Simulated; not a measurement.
{"formula": "MgPd", "space_group": "Pm-3m", "property": "phonon spectrum", "method": {"name": "harmonic phonons by finite displacements in r²SCAN", "program": "The DFT code for the forces and phonopy 4.13 for the interpolation, with our own scripts for the force constants and sums", "known_error": "In our tests on crystals that r²SCAN makes metals without moments, the entropy at 298 K was typically 2% from the measured one and at worst 13% too low (13 crystals), the highest optical frequency at Γ, without any longitudinal shift, typically 4% and at worst 14% (14), and the zone's boundary wasn't tested."}, "notes": ["The force constants are from frozen waves at 6 distinct wavevectors, on a superlattice that is at least 10 Å across.", "The electrons are smeared by 0.15 eV, which weakens any anomaly that comes from the Fermi surface.", "The sums over the modes are given whether or not the crystal survives to each temperature, and leave out anharmonicity, thermal expansion and the electrons' part.", "The k-points can move a metal's low modes far: in our tests a denser mesh raised one by half in one metal, and made a large imaginary one real in another.", "An instability that the Fermi surface causes between the calculated wavevectors could be missed, as could a weak one to a uniform strain.", "The Debye temperature is that of a Debye spectrum with the same mean frequency, and can lie far from the usual one, which rests on the sound waves.", "The dispersion's lines are in the reciprocal axes of the conventional cell, and run from Γ up to the wave that doubles the primitive cell. A point with * is interpolated, which is least sure for the lowest branches, and can make a real mode imaginary."], "structure": {"cell": {"a": 3.155}, "sites": [["Mg", "1a", 0, 0, 0], ["Pd", "1b", 0.5, 0.5, 0.5]], "relaxed_in": "r²SCAN", "starting_structure": "a measured one from the Crystallography Open Database"}, "values": {"has_imaginary_modes": false, "highest_frequency_cm-1": 315, "optical_frequencies_at_gamma_cm-1": [243, 243, 243], "frequencies_at_zone_boundary_cm-1": {"M": [80, 80, 118, 215, 290, 290], "X": [115, 115, 127, 226, 226, 315], "R": [118, 118, 118, 295, 295, 295]}, "dispersion_cm-1": {"(ζ, 0, 0)": {"ζ = 0": [0, 0, 0, 243, 243, 243], "ζ = 1/8*": [38, 38, 56, 241, 241, 252], "ζ = 1/4*": [74, 74, 96, 236, 236, 276], "ζ = 3/8*": [103, 103, 119, 229, 229, 303], "ζ = 1/2": [115, 115, 127, 226, 226, 315]}, "(ζ, ζ, 0)": {"ζ = 0": [0, 0, 0, 243, 243, 243], "ζ = 1/8*": [32, 52, 84, 239, 250, 250], "ζ = 1/4": [59, 94, 117, 229, 266, 270], "ζ = 3/8*": [76, 101, 115, 219, 283, 286], "ζ = 1/2": [80, 80, 118, 215, 290, 290]}, "(ζ, ζ, ζ)": {"ζ = 0": [0, 0, 0, 243, 243, 243], "ζ = 1/8*": [49, 49, 99, 248, 248, 248], "ζ = 1/4*": [90, 90, 118, 263, 263, 264], "ζ = 3/8*": [112, 113, 113, 282, 284, 284], "ζ = 1/2": [118, 118, 118, 295, 295, 295]}}, "density_of_states": {"bin_width_cm-1": 20, "percent_of_modes": [0, 1, 2, 5, 13, 29, 1, 0, 0, 0, 1, 11, 11, 11, 14, 2]}, "mean_frequency_cm-1": 181, "mean_frequency_by_element_cm-1": {"Mg": 253, "Pd": 109}, "debye_temperature_of_the_mean_frequency_K": 347, "widest_gap_cm-1": 88, "branch_groups": [{"branches": 3, "range_cm-1": [0, 127], "kinetic_energy_percent": {"Pd": 94}}, {"branches": 3, "range_cm-1": [215, 315], "kinetic_energy_percent": {"Mg": 94}}], "zero_point_energy_meV_per_atom": 33.7, "vibrational_free_energy_meV_per_atom": {"50 K": 33, "100 K": 30, "200 K": 11, "298 K": -17, "600 K": -148, "1000 K": -380}, "vibrational_entropy_J_per_K_mol_atoms": {"50 K": 3.4, "100 K": 10.8, "200 K": 23.6, "298 K": 32.5, "600 K": 49.2, "1000 K": 61.8}, "isochoric_heat_capacity_J_per_K_mol_atoms": {"50 K": 7.0, "100 K": 14.8, "200 K": 21.3, "298 K": 23.1, "600 K": 24.5, "1000 K": 24.8}, "isochoric_specific_heat_at_298_K_J_per_g_K": 0.354, "mean_on_site_force_constant_N_per_m": {"Mg": 95, "Pd": 86}, "rms_displacement_along_one_axis_at_298_K_Å": {"Mg": 0.091, "Pd": 0.091}, "rms_displacement_along_one_axis_at_0_K_Å": {"Mg": 0.055, "Pd": 0.04}}, "ground_state": {"method": "r²SCAN", "program": "dft", "energy_above_hull_meV_per_atom": 0, "magnetic_order": "none"}, "notes_on_the_results": {"notes": ["The zone's boundary is listed only where a wave doubles the cell. The softest mode there has 89% of its kinetic energy on Pd and 11% on Mg. Pd moves furthest."]}, "run_times": {"this_property": ["r²SCAN single point, 8 runs: from 9 s (2 atoms, 8,192 k-points) to 2.8 min (8 atoms, 2,048 k-points) on 4 vCPUs, summing to 9.6 min.", "phonopy, phonon spectrum and thermal properties from given force constants (2 atoms): 3 s on 4 vCPUs (Intel Xeon).", "phonopy, phonon density of states from given force constants (2 atoms): 2 s on 4 vCPUs (AMD EPYC).", "phonopy, phonon dispersion from given force constants (2 atoms): 2 s on 4 vCPUs (Intel Xeon).", "Together these used 39 vCPU-minutes."]}}